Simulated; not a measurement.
{"formula": "Au3Sn2Sb", "space_group": "C2/c", "property": "orbital make-up of the electronic states", "method": {"name": "r²SCAN, with Löwdin's projections of the states", "program": "our DFT code", "known_error": "In our tests on 61 crystals, our DFT code and VASP agreed within 0.05 eV on a centre and 1 point on a share nine times in ten, but another choice of orbitals often changes a share by 10 to 60% of itself, and typically moves a centre by 0.1 eV, or by 0.3 for an early metal's d and 0.7 for a metal's p."}, "notes": ["Our DFT code projects the states on free atoms' orbitals, made orthogonal by Löwdin's method, and our own script averages over energy, so counts and shares are approximate.", "A shell's centre is the mean energy of the middle 80% of its filled states, over all its element's atoms, and its marks are the means around their 10% and 90% points. Its count includes its share of the bonds, so a formally empty shell has one too.", "Energies are from the Fermi level, and states are counted down to −12 eV, or −17 for Sn 5s, Sn 5p, Sb 5s and Sb 5p. A shell may have gaps between its marks, so its centre is a mean and needn't be a level. Weight in a distant band can pull a mark far out, and the centre too.", "Densities of states are of both spins, and are converged to about 5%, except beside narrow peaks and in dips. Those at the Fermi level are averaged over about 0.1 eV, so beside a steep edge they take in its tail.", "The rest of the states lies in shells that aren't named, such as most elements' outer s, or in no orbital, as between the atoms. Most metals' empty p shells aren't projected on, so their neighbours' counts and shares take in part of that weight.", "These states are calculated without spin–orbit coupling, which would split Au 5d, Sb 5p and Sn 5p."], "structure": {"cell": {"a": 11.076, "b": 8.614, "c": 6.877, "beta": 112.34}, "sites": [["Au", "4e", 0, 0.1662, 0.25], ["Au", "8f", 0.1691, 0.3363, 0.0829], ["Sn", "8f", 0.1643, 0.0107, 0.0839], ["Sb", "4e", 0, 0.4856, 0.25]], "relaxed_in": "r²SCAN", "starting_structure": "a calculated one from the Alexandria database"}, "values": {"filled_shells": {"Au 5d": {"electrons_per_atom": 9.6, "centre_eV": -4.93, "lower_mark_eV": -6.2, "upper_mark_eV": -3.4}, "Sn 5s": {"electrons_per_atom": 1.7, "centre_eV": -7.02, "lower_mark_eV": -9.7, "upper_mark_eV": -1.7}, "Sn 5p": {"electrons_per_atom": 2.6, "centre_eV": -3.37, "lower_mark_eV": -7.1, "upper_mark_eV": -0.5}, "Sb 5s": {"electrons_per_atom": 1.8, "centre_eV": -9.29, "lower_mark_eV": -11.4, "upper_mark_eV": -2.6}, "Sb 5p": {"electrons_per_atom": 3.4, "centre_eV": -3.48, "lower_mark_eV": -6.8, "upper_mark_eV": -0.6}}, "states_at_the_fermi_level_per_eV_per_atom": 0.39, "mean_states_per_eV_per_atom_in_ranges_from_the_fermi_level": {"−1.5 to 0 eV": 0.44, "−0.3 to 0 eV": 0.41, "0 to 0.3 eV": 0.34, "0 to 1.5 eV": 0.33}, "shares_at_the_fermi_level_percent": {"Sn 5p": 45, "Sb 5p": 21, "Au 5d": 12, "Sn 5s": 6, "Sb 5s": 1, "the rest": 14}, "states_at_the_fermi_level_per_eV_per_atom_of_its_element": {"Au 5d": 0.097, "Sn 5s": 0.066, "Sn 5p": 0.53, "Sb 5s": 0.034, "Sb 5p": 0.5}}, "ground_state": {"method": "r²SCAN", "program": "our DFT code", "energy_above_hull_meV_per_atom": 50, "magnetic_order": "none"}, "notes_on_the_results": {"notes": ["Within 1.5 eV of the Fermi level the density of states, per eV and atom and averaged over about 0.1 eV, is highest (0.50) at −0.85 eV. Within 1.5 eV of the Fermi level it is lowest (0.28) at +0.40 eV."]}, "run_times": {"this_property": ["Our DFT code, r²SCAN single point with density of states (12 atoms, 6×6×6 k-mesh, 1,100-point k-mesh for the density of states): 35 s on 16 vCPUs (AMD EPYC)."]}}